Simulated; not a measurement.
{"formula": "Y2Cu3Si", "space_group": "Fmmm", "property": "optical response and colour of a metal", "method": {"name": "r²SCAN", "program": "dft", "known_error": "In our tests on 21 metals, its reflectance near 633 nm missed the measured one by 4 percentage points in the median, but by 19 to 28 in copper, TiN and AuAl₂, and in an earlier test by 38 in VN."}, "notes": ["The spectrum is that of independent particles, without local fields or spin–orbit coupling. The free electrons' damping isn't calculated, but taken as 0.1 eV. The transitions between bands are smeared by 0.1 eV, and their lifetimes, which would smooth peaks and dips, are left out.", "A reflectance is a flat surface's at normal incidence, and the colour is that of its mirror reflection in daylight. They and ε are means over polarisations. The film is free-standing and has that mean ε, and the sunlight is AM1.5G. The sphere is far smaller than the wavelength, and a value for a range is a mean over photon energy.", "r²SCAN puts the filled d bands of Cu too high, so any transitions from them begin too low, in a true metal by some tenths of an eV.", "The lowest plasmon is taken as the first energy at which ε₁ rises through zero with an ε₂ under 2, or under 5 if that zero is sharp. The strongest peak of energy loss can lie far higher. Over 8 eV ε₁ often grazes zero, so the plasmon can be many eV wide, and another zero could have counted. Its energy hasn't been tested against measurement."], "structure": {"cell": {"a": 7.318, "b": 8.388, "c": 14.402}, "sites": [["Y", "8f", 0.25, 0.25, 0.25], ["Y", "8g", 0.2389, 0, 0], ["Cu", "8i", 0, 0, 0.1699], ["Cu", "16m", 0, 0.2444, 0.4154], ["Si", "8i", 0, 0, 0.3353]], "relaxed_in": "r²SCAN", "starting_structure": "a calculated one from the Alexandria database"}, "values": {"unscreened_plasma_energy_of_free_electrons_eV": 3.66, "least_unscreened_plasma_energy_over_polarisations_eV": 3.11, "polarisation_of_plasmon_and_onset": "along b", "lowest_plasmon_eV": 13.57, "interband_onset_eV": null, "reflectance_percent": {"450 nm": 37, "550 nm": 65, "633 nm": 69, "650 nm": 69}, "permittivity_at_633_nm": {"ε1": -11, "ε2": 12}, "interband_ε2": {"0.5 eV": 71, "0.75 eV": 57, "1 eV": 39, "1.25 eV": 32, "1.5 eV": 22, "2 eV": 11, "3 eV": 6.7, "5 eV": 8.0}, "plasmonic_quality_−ε1/ε2_at_633_nm": 0.88, "colour_CIELAB": {"L*": 84, "a*": -4, "b*": 24, "C*": 24}, "sunlight_absorbed_by_an_opaque_piece_percent": 35, "daylight_through_a_10_nm_film_percent": 42, "width_of_hyperbolic_range_eV": 0.0, "absorption_of_a_small_sphere_in_water_um2_per_um3": {"400 to 700 nm": 32, "700 to 1350 nm": 4.4}, "mean_interband_ε2_from_800_to_2500_nm": 42}, "ground_state": {"method": "r²SCAN", "program": "dft", "energy_above_hull_meV_per_atom": 42, "magnetic_order": "none"}, "notes_on_the_results": {"notes": ["The free electrons' plasma energy is 3.66 eV (3.1 along a, 4.0 along b and 3.8 along c). The plasmon is given for light polarised along b, where the crystal conducts best. That polarisation's ε₁ first rises through zero at 3.14 eV, but with an ε₂ of 5.5 that is too damped to count as a plasmon. The lowest zero that is sharp, or has little loss, is the plasmon at 13.57 eV.", "Up to 8 eV, the mean ε₂ of the transitions between bands has local peaks of 6.7 at 3.0 eV and 8.5 at 4.4 eV. For light polarised along b, the ε₂ of the transitions between bands is already over 1 at 0.3 eV, the lowest energy that is looked at, so no onset is given. A clear window, in which it stays under 1 just above the plasmon, is looked for only where the plasmon lies under 5 eV.", "At 633 nm, depending on the polarisation, it reflects 67% along a, 68% along b and 71% along c, a contrast of 4 points.", "Between 0.5 and 5 eV, a small sphere of it in water absorbs with its most prominent peak at 2.57 eV, where its cross-section for each volume is 53 μm² per μm³ and ε is −3.0 + 4.6i. The sphere's plasmon needs ε₁ near −3.5 and a small ε₂.", "From 4.38 eV to 5.06 eV, ε₁ is negative for one polarisation and positive for another, and that is the widest of several such stretches. But to count as hyperbolic it has to be larger in size than ε₂ in both, and no such range is 0.05 eV wide. Within that stretch it comes nearest at 4.82 eV, where ε is −0.89 + 7.2i along a, 0.66 + 9.7i along b and 1.1 + 8.5i along c."]}, "run_times": {"this_property": ["r²SCAN single point with independent-particle optics (12 atoms, 252 k-points, 169 bands, k·p interpolation between the k-points): 2.9 min on 4 vCPUs (AMD EPYC)."]}}